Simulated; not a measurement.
{"material": "amorphous SiO₂/largely crystalline HfO₂ with an oxide layer of 75% Ge and 25% Ce", "family": "dipole layers between amorphous silica and largely crystalline hafnia", "design": {"dopant": "Ge", "codopant": "Ce", "share": 25}, "added_cations_1e14_per_cm2": {"Ce": 1.81, "Ge": 5.44}, "method": "Learned potentials made this structure. NEP89 quenched the two films, and PET-MAD relaxed them, and then, with every mass set to 25 u, melted the middle of the stack at 5000 K, held it at 3200 K for 4.5 ps, cooled it to 1400 K in 9 ps and then to 100 K, and relaxed it. r²SCAN at 500 eV (PAW, Γ point, dipole correction) then relaxed it for up to 12 steps, towards 0.12 eV/Å. Atoms tagged 0 stayed where the potentials put them, and those tagged 2 moved as one body. The undoped stacks' and crystalline oxides' values were calculated beforehand in the DFT code, with the same PAW files. A threshold shift is the vacuum step of a blank, which is the same stack with a layer of HfO₂, less this stack's.", "check_against_measurements": "This method missed its check: for six elements, differences between mean shifts were 0.32 V off, where 0.25 was allowed and predicting no change gives 0.44. That supports a large change's direction, and not its size. The other quantities are unchecked. No measured shift was compared for Ce. No measured shift was compared for Ge.", "limits": "There is no silicon channel, gate metal or fixed charge, and the layer was put at the interface by hand. The potentials have no explicit long-range electrostatics. PET-MAD's energies favour large dipoles more than r²SCAN's do, so it probably exaggerates differences between layers. The slab's free faces can set its gap. The melt's height is fixed by an assumed volume for each oxide, which the added thickness mostly repeats.", "note": "This is one small glass. Its step scatters from glass to glass by 0.6 to 1.2 V, depending on the layer, so only the mean of many is a prediction. A state's shares are as the DFT code divides it among the atoms, and another division would give other shares.", "zero_of_the_shifts": "The blank only adds HfO₂ to HfO₂, which should shift nothing, yet its vacuum step lies 0.26 ± 0.05 V from that of the stack with no layer, for an unknown cause. So the zero of these shifts is unsure by about that much, and those from the blank were mostly more negative than the measured ones.", "threshold_shift_of_all_cells_V": {"mean": -0.281, "standard_error": 0.07, "cells": 121, "mean_from_the_stack_with_no_layer": -0.006}, "r2SCAN": {"vacuum_step_hafnia_less_silica_eV": -0.891, "slab_gap_eV": 1.103, "highest_filled_state_shares": {"Si": 0.0, "O": 0.96, "Hf": 0.04, "Ge": 0.0, "Ce": 0.0}, "lowest_empty_state_shares": {"Si": 0.0, "O": 0.04, "Hf": 0.0, "Ge": 0.0, "Ce": 0.96}, "threshold_shift_V": -0.582, "largest_force_left_eV_per_angstrom": 0.113, "dopants": {"Ce": {"effective_coordination_number": 5.08, "oxygen_bond_angstrom": 2.243, "share_of_its_oxygens_on_Si": 0.3, "share_of_its_oxygens_on_Hf": 0.8}, "Ge": {"effective_coordination_number": 4.35, "oxygen_bond_angstrom": 1.781, "share_of_its_oxygens_on_Si": 0.3, "share_of_its_oxygens_on_Hf": 0.61}}, "Si_O_Si_bridges": 41, "oxygens_on_one_Si": 14, "O_O_bonds": 0}, "structure_from_the_learned_potentials": {"cell_angstrom": [10.5, 10.5, 29.0], "elements": "Si Si O O O O O Si O O Si O O O Si O O O Si O O Si Si O O O O Si O O O O Si O Si O Si O Si O O O O O Si O Si Si Si O O Si Si O O O O O O Si O O O O O Si O Si Si O Si O O O O Hf O Hf Hf Hf O O O O O O Hf Hf Hf O O O Hf Hf Hf O O O O O Hf O O O O Hf Hf O O Hf O Hf O O O Hf Hf O O O Hf Hf O O Hf O Hf Hf O Hf O Hf O O O O O O O O O O O O O O O O O Ge O O O Ge O O Ge Ge Ce O Ge O O Ge O Ce O O", "tags": "000111010100000011001001000110110001111011011111100000000101101100010110222122122112112112122112112122221111222212121212121111222122111111112222111111111111111111111111", "positions_angstrom": [[7.484, 8.54, 6.17], [7.099, 0.85, 6.158], [1.597, 6.34, 5.827], [4.121, 0.748, 18.125], [9.799, 6.688, 12.206], [8.038, 8.164, 10.458], [4.735, 9.194, 8.836], [2.892, 8.492, 11.808], [6.748, 2.186, 5.292], [8.467, 10.413, 11.684], [2.865, 2.581, 6.295], [6.34, 3.605, 7.402], [8.898, 7.745, 6.216], [1.711, 3.65, 5.858], [1.023, 4.974, 6.469], [5.766, 0.5, 7.058], [6.211, 3.477, 12.044], [8.135, 9.33, 16.496], [5.43, 6.338, 5.933], [4.28, 2.982, 5.654], [5.093, 2.642, 9.745], [6.027, 9.98, 8.308], [9.657, 0.68, 7.988], [7.785, 2.79, 9.948], [5.428, 6.012, 7.548], [2.886, 7.628, 7.784], [1.308, 4.886, 8.071], [2.349, 3.879, 11.993], [0.559, 6.888, 17.75], [9.919, 5.189, 6.277], [6.812, 10.483, 9.642], [5.696, 5.587, 14.198], [6.574, 5.019, 8.185], [10.076, 2.051, 8.783], [5.82, 3.424, 5.861], [9.821, 2.582, 11.524], [8.757, 9.774, 13.178], [8.12, 0.355, 14.207], [3.926, 4.229, 16.544], [6.456, 7.503, 5.504], [3.196, 1.168, 10.482], [9.808, 4.553, 9.684], [7.07, 8.876, 7.718], [3.456, 4.771, 12.746], [6.358, 3.405, 10.43], [6.328, 4.885, 9.749], [0.785, 6.306, 11.856], [3.092, 1.068, 12.117], [8.172, 9.782, 10.214], [3.097, 2.569, 7.894], [2.08, 8.963, 5.698], [1.762, 10.338, 6.528], [2.645, 7.499, 6.18], [8.332, 1.097, 7.178], [2.472, 10.2, 7.972], [7.482, 9.965, 5.358], [10.321, 6.966, 8.228], [2.66, 8.699, 10.231], [4.007, 6.961, 5.49], [0.369, 5.662, 9.104], [2.557, 10.011, 12.502], [2.395, 1.121, 5.774], [9.365, 10.069, 9.144], [2.702, 3.683, 10.395], [0.201, 0.15, 6.858], [9.241, 6.435, 7.106], [7.943, 5.784, 7.798], [9.414, 2.975, 10.0], [3.154, 8.936, 8.706], [1.783, 7.445, 12.474], [3.488, 2.522, 9.524], [5.884, 4.93, 5.206], [5.605, 4.172, 21.778], [5.608, 7.672, 21.772], [8.133, 0.678, 21.972], [10.468, 6.919, 19.712], [8.13, 7.676, 21.969], [4.349, 0.672, 23.355], [2.83, 4.088, 19.627], [9.598, 4.174, 23.367], [2.879, 7.669, 21.962], [10.126, 3.436, 17.746], [3.911, 2.988, 15.455], [0.358, 0.685, 21.774], [4.25, 7.811, 12.32], [4.435, 2.834, 19.721], [4.35, 4.17, 23.361], [8.69, 3.963, 16.354], [2.866, 9.804, 18.486], [5.639, 2.424, 23.735], [4.218, 5.54, 19.586], [0.354, 4.172, 21.784], [9.599, 7.675, 23.356], [9.434, 7.649, 16.627], [5.92, 4.256, 19.342], [3.199, 2.418, 23.79], [6.96, 9.64, 20.13], [6.888, 0.33, 17.953], [0.39, 9.427, 23.718], [3.398, 7.755, 18.199], [1.767, 9.423, 22.251], [0.357, 7.671, 21.774], [2.883, 0.675, 21.965], [3.2, 9.42, 23.776], [2.987, 7.945, 14.793], [9.007, 3.443, 19.485], [2.264, 7.287, 16.614], [10.447, 3.433, 15.151], [8.449, 5.93, 23.789], [9.602, 0.676, 23.359], [5.61, 0.682, 21.776], [1.763, 2.422, 22.264], [6.625, 5.988, 20.15], [5.638, 9.423, 23.723], [8.672, 5.96, 16.197], [7.015, 5.924, 22.261], [1.436, 9.6, 14.68], [8.13, 4.175, 21.981], [9.393, 5.408, 19.82], [3.2, 5.925, 23.787], [5.083, 7.455, 19.647], [7.017, 9.427, 22.259], [7.033, 2.566, 20.115], [1.285, 0.835, 18.16], [5.494, 0.759, 19.565], [5.261, 4.365, 17.373], [4.348, 7.669, 23.351], [1.762, 5.919, 22.263], [8.452, 9.426, 23.787], [3.953, 6.396, 13.781], [0.389, 5.927, 23.735], [7.015, 2.426, 22.266], [9.084, 8.293, 18.668], [7.661, 4.003, 18.133], [3.365, 5.599, 15.783], [2.094, 2.329, 12.562], [1.628, 5.81, 20.142], [7.22, 5.892, 11.993], [4.384, 9.46, 19.895], [1.446, 9.745, 20.061], [8.451, 2.425, 23.795], [5.638, 5.924, 23.727], [0.391, 2.422, 23.738], [2.879, 4.171, 21.978], [8.013, 3.893, 14.166], [1.009, 4.759, 12.319], [2.807, 0.637, 15.131], [0.396, 7.922, 15.346], [5.71, 0.552, 15.48], [0.64, 0.908, 19.858], [6.28, 7.94, 18.163], [0.314, 0.807, 15.232], [7.977, 8.355, 13.316], [7.497, 9.17, 18.472], [2.654, 3.901, 17.593], [4.428, 1.309, 13.024], [4.345, 1.363, 14.816], [8.196, 7.276, 11.954], [1.252, 2.204, 16.516], [1.947, 9.282, 16.735], [7.387, 0.451, 16.055], [9.547, 1.519, 19.656], [1.65, 2.422, 20.184], [6.803, 4.691, 13.199], [10.359, 9.739, 13.319], [9.608, 2.163, 13.656], [8.193, 1.993, 16.099], [1.174, 6.338, 10.3]]}, "structure_after_r2SCAN": {"cell_angstrom": [10.5, 10.5, 29.0], "elements": "Si Si O O O O O Si O O Si O O O Si O O O Si O O Si Si O O O O Si O O O O Si O Si O Si O Si O O O O O Si O Si Si Si O O Si Si O O O O O O Si O O O O O Si O Si Si O Si O O O O Hf O Hf Hf Hf O O O O O O Hf Hf Hf O O O Hf Hf Hf O O O O O Hf O O O O Hf Hf O O Hf O Hf O O O Hf Hf O O O Hf Hf O O Hf O Hf Hf O Hf O Hf O O O O O O O O O O O O O O O O O Ge O O O Ge O O Ge Ge Ce O Ge O O Ge O Ce O O", "tags": "000111010100000011001001000110110001111011011111100000000101101100010110222122122112112112122112112122221111222212121212121111222122111111112222111111111111111111111111", "positions_angstrom": [[7.484, 8.54, 6.17], [7.099, 0.85, 6.158], [1.597, 6.34, 5.827], [4.326, 0.969, 17.797], [9.997, 6.861, 12.197], [8.089, 8.186, 10.428], [4.735, 9.194, 8.836], [3.024, 8.578, 11.741], [6.748, 2.186, 5.292], [8.529, 10.482, 11.581], [2.865, 2.581, 6.295], [6.34, 3.605, 7.402], [8.898, 7.745, 6.216], [1.711, 3.65, 5.858], [1.023, 4.974, 6.469], [5.766, 0.5, 7.058], [6.298, 3.51, 12.027], [8.385, 9.544, 16.27], [5.43, 6.338, 5.933], [4.28, 2.982, 5.654], [5.138, 2.613, 9.739], [6.027, 9.98, 8.308], [9.657, 0.68, 7.988], [7.822, 2.803, 9.929], [5.428, 6.012, 7.548], [2.886, 7.628, 7.784], [1.308, 4.886, 8.071], [2.486, 3.962, 11.939], [0.741, 7.015, 17.439], [9.919, 5.189, 6.277], [6.823, 10.492, 9.623], [5.865, 5.759, 14.014], [6.574, 5.019, 8.185], [10.076, 2.051, 8.783], [5.82, 3.424, 5.861], [9.946, 2.63, 11.44], [8.895, 9.879, 13.055], [8.275, 0.501, 14.048], [4.148, 4.398, 16.261], [6.456, 7.503, 5.504], [3.193, 1.194, 10.405], [9.812, 4.593, 9.666], [7.07, 8.876, 7.718], [3.611, 4.898, 12.6], [6.392, 3.4, 10.413], [6.322, 4.88, 9.744], [0.94, 6.355, 11.829], [3.19, 1.142, 12.034], [8.192, 9.793, 10.163], [3.097, 2.569, 7.894], [2.08, 8.963, 5.698], [1.762, 10.338, 6.528], [2.645, 7.499, 6.18], [8.332, 1.097, 7.178], [2.472, 10.2, 7.972], [7.482, 9.965, 5.358], [10.321, 6.966, 8.228], [2.618, 8.75, 10.207], [4.007, 6.961, 5.49], [0.39, 5.683, 9.102], [2.663, 10.087, 12.439], [2.395, 1.121, 5.774], [9.383, 10.038, 9.091], [2.784, 3.734, 10.34], [0.201, 0.15, 6.858], [9.241, 6.435, 7.106], [7.943, 5.784, 7.798], [9.442, 3.013, 9.955], [3.154, 8.936, 8.706], [2.032, 7.424, 12.423], [3.531, 2.546, 9.489], [5.884, 4.93, 5.206], [5.818, 4.379, 21.439], [5.82, 7.879, 21.432], [8.345, 0.886, 21.633], [10.682, 7.138, 19.406], [8.342, 7.884, 21.63], [4.561, 0.879, 23.016], [3.056, 4.308, 19.347], [9.811, 4.382, 23.028], [3.091, 7.876, 21.623], [10.398, 3.695, 17.514], [4.103, 3.168, 15.166], [0.57, 0.892, 21.435], [4.451, 7.993, 12.144], [4.663, 3.037, 19.402], [4.562, 4.377, 23.022], [8.932, 4.188, 16.129], [3.093, 10.01, 18.176], [5.851, 2.631, 23.396], [4.444, 5.742, 19.214], [0.567, 4.379, 21.445], [9.811, 7.882, 23.017], [9.656, 7.827, 16.333], [6.146, 4.461, 19.024], [3.412, 2.625, 23.451], [7.179, 9.823, 19.804], [7.112, 0.553, 17.675], [0.603, 9.634, 23.379], [3.632, 7.967, 17.898], [1.979, 9.63, 21.912], [0.569, 7.878, 21.434], [3.095, 0.882, 21.626], [3.412, 9.627, 23.437], [3.22, 8.149, 14.61], [9.246, 3.66, 19.237], [2.461, 7.447, 16.378], [10.662, 3.633, 14.921], [8.661, 6.137, 23.45], [9.814, 0.883, 23.02], [5.822, 0.889, 21.437], [1.975, 2.629, 21.925], [6.839, 6.206, 19.808], [5.851, 9.63, 23.384], [8.878, 6.16, 15.885], [7.227, 6.132, 21.921], [1.612, 9.771, 14.505], [8.343, 4.382, 21.642], [9.602, 5.646, 19.554], [3.413, 6.132, 23.448], [5.314, 7.669, 19.316], [7.23, 9.634, 21.92], [7.259, 2.771, 19.792], [1.5, 1.038, 17.836], [5.7, 0.986, 19.24], [5.515, 4.532, 17.033], [4.56, 7.877, 23.011], [1.975, 6.126, 21.924], [8.664, 9.633, 23.448], [4.121, 6.561, 13.588], [0.602, 6.134, 23.396], [7.227, 2.633, 21.927], [9.321, 8.481, 18.387], [7.917, 4.239, 17.874], [3.543, 5.759, 15.527], [2.242, 2.418, 12.532], [1.854, 6.019, 19.814], [7.488, 5.889, 11.859], [4.597, 9.68, 19.577], [1.659, 9.95, 19.73], [8.663, 2.632, 23.455], [5.851, 6.131, 23.388], [0.603, 2.629, 23.399], [3.092, 4.378, 21.639], [8.168, 4.008, 14.04], [1.129, 4.808, 12.292], [3.02, 0.781, 14.993], [0.606, 8.049, 15.045], [5.951, 0.789, 15.247], [0.849, 1.113, 19.534], [6.502, 8.158, 17.828], [0.531, 1.028, 14.977], [8.146, 8.447, 13.269], [7.738, 9.364, 18.161], [2.892, 4.078, 17.313], [4.58, 1.365, 12.837], [4.539, 1.515, 14.624], [8.36, 7.339, 11.925], [1.484, 2.452, 16.272], [2.029, 9.422, 16.525], [7.615, 0.668, 15.851], [9.757, 1.718, 19.314], [1.858, 2.628, 19.84], [6.94, 4.775, 13.082], [10.495, 9.894, 13.153], [9.746, 2.279, 13.549], [8.502, 2.174, 15.881], [1.249, 6.357, 10.257]]}, "run_times": ["melt and quench of 2 cells with the learned potential PET-MAD, 64 runs (168 atoms): 2,099 to 6,248 s each on 4 vCPUs (AMD EPYC, Intel Xeon).", "r²SCAN relaxation, 127 runs (168 atoms): 336 to 10,335 s each on 16 vCPUs (AMD EPYC, Intel Xeon).", "HSE06 single point, 4 runs (168 atoms): 605 to 1,280 s each on 16 vCPUs (AMD EPYC, Intel Xeon)."]}